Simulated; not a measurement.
{"formula": "ZrO(SO4)", "space_group": "Pnma", "property": "spin–orbit splittings at the band edges", "method": {"name": "r²SCAN with spin–orbit coupling", "program": "dft", "known_error": "In our tests on 11 semiconductors with no atom heavier than tellurium, r²SCAN's split-off energies were typically 5% under the measured ones (in Carrier and Wei, arXiv:cond-mat/0403409), while its gaps are usually too narrow, and its spin splittings have had only one test against measurement (Sakano et al., arXiv:1205.3005)."}, "notes": ["The bands, and so the gap, were made self-consistent with spin–orbit coupling, with no atom moved.", "The crystal has an inversion, which with time reversal keeps every level twofold, so no band's spins are split.", "The remaining notes are on the crystal's structure and ground state.", "The gap in r²SCAN is typically 20 to 30% too narrow, by our tests."], "structure": {"cell": {"a": 11.675, "b": 5.563, "c": 6.964}, "sites": [["Zr", "4c", 0.0607, 0.25, 0.1618], ["S", "4c", 0.3462, 0.25, 0.9733], ["O", "4a", 0, 0, 0], ["O", "4c", 0.2253, 0.25, 0.0348], ["O", "4c", 0.4182, 0.25, 0.1476], ["O", "8d", 0.1318, 0.532, 0.3618]], "relaxed_in": "r²SCAN", "starting_structure": "a guess, made by putting other elements into another crystal's structure, and relaxing or resizing it with learned potentials"}, "values": {"r²SCAN_gap_without_the_coupling_eV": 4.31, "r²SCAN_gap_with_the_coupling_eV": 4.31, "valence_top_at": "Γ", "conduction_bottom_at": "Γ", "valence_spin_splitting_meV": 0, "valence_spin_splitting_coefficient_α_eV_Å": 0, "conduction_spin_splitting_meV": 0, "conduction_spin_splitting_coefficient_α_eV_Å": 0}, "ground_state": {"method": "r²SCAN", "program": "dft", "energy_above_hull_meV_per_atom": 4, "magnetic_order": "none"}, "notes_on_the_results": {"notes": ["Without the coupling, neither edge is a threefold level that lies clear of the other bands, so no split-off energy is given."]}, "run_times": {"this_property": ["r²SCAN+SOC single point with band energies (28 atoms, 24 k-points, with a search for the band edges over many further k-points): 24 s on 16 vCPUs (AMD EPYC)."]}}